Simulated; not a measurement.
{"material": "amorphous Zn₃₅In₂₆Si₂₆Hf₁₃ oxide", "nominal_atomic_percent": {"Hf": 5.16, "In": 10.32, "O": 60.32, "Si": 10.32, "Zn": 13.89}, "how_its_cells_were_made": "The learned potential PET-MAD-S 1.6 cooled 6 melts of about 97 atoms (starting temperature 3400 to 4300 K) at 76 to 94 K/ps, with its pressure corrected to DFT's, to 45% of their starting temperature, and then to 300 K in a few ps. VASP, in r²SCAN+rVV10 without spin, then relaxed each glass's atoms and volume at 0 K. Springs kept the hot anions from pairing. So fast a quench leaves more disorder than a real glass has, and the composition may really crystallise or unmix.", "cells": 6, "density": {"method": "The volume that VASP's r²SCAN+rVV10 gave after the learned potential's quench.", "known_error": "It was 4% from the measured density (root mean square) in 45 oxide glasses and dense films.", "g_per_cm3": 5.71}, "thermal_conductivity": {"method": "Calculated by the harmonic theory of Allen and Feldman, in r²SCAN+rVV10 without spin, by our plane-wave PAW DFT code. That relaxed each cell's atoms again at its volume, to 0.003 eV/Å, and found its force constants by perturbation theory, at 500 eV and Γ. They were interpolated to 4×4×4 wavevectors, with the long-ranged forces of the Born charges. A mode's diffusivity sums its couplings to the others by the heat flux, and we gave that sum's delta function a Gaussian's standard deviation of 1.1 to 1.2 meV, which is four spacings of the lower half of the modes. The modes have Bose–Einstein statistics, and the structure is frozen at every temperature. Anharmonicity, the long free paths of sound waves, any electrons' heat and a film's interfaces are left out.", "known_error": "It usually reads low, and it failed its check on films. For about 55 bulk oxide glasses at room temperature, it gave a median 0.8 of the measured value, and 0.65 to 1.1 for eight in ten. About a quarter of those were measured as diffusivities, which we multiplied by our own heat capacities. For 19 oxide and nitride films the median was 0.8 too, but that range was 0.5 to 1.6, and it predicted the changes between one laboratory's films no better than assuming none. In–Zn and In–Ga–Zn oxides read 0.45 to 0.75, and no oxide of Hf or Zr could be checked. Other temperatures are nearly unchecked, and the cold values can be much lower still, as Si₃N₄'s was at 100 K.", "numerical_tests": "In tests on three to fourteen oxide cells each, other k-points, a higher cutoff or HSE06 moved the value at 300 K by under 2%. Twice the atoms moved Al₂O₃'s by 2%, and SiO₂'s by −1 ± 8%. VASP's force constants, with our own sum, agreed within 3% in two cells.", "at_300_k_w_per_m_k": 0.67, "its_standard_error_over_the_cells": 0.01, "by_cell_at_300_k_w_per_m_k": {"1": 0.689, "2": 0.633, "3": 0.691, "4": 0.693, "5": 0.691, "6": 0.625}, "thermal_diffusivity_at_300_k_mm2_per_s": 0.275, "by_temperature_w_per_m_k": {"100 K": 0.383, "150 K": 0.498, "200 K": 0.576, "250 K": 0.631, "300 K": 0.67, "400 K": 0.721, "500 K": 0.75, "600 K": 0.768}}, "minimum_thermal_conductivity": {"method": "Cahill and Pohl's formula, for comparison, with the speeds of sound from Voigt's averages of VASP's r²SCAN+rVV10 elastic constants. For those a learned potential proposed how the ions follow a strain.", "known_error": "For about 75 oxides and nitrides, the value at 300 K was a median 1.0 times the measured one, and 0.7 to 1.6 for eight in ten. Such cells' Young's moduli average about a fifth under the measured ones, so the speeds are probably a tenth low.", "longitudinal_and_transverse_speeds_km_per_s": [4.92, 2.56], "at_300_k_w_per_m_k": 0.93, "at_high_temperature_w_per_m_k": 1.0}, "thermodynamics": {"method": "Our harmonic sums over the same r²SCAN+rVV10 modes of our DFT code, at constant volume.", "known_error": "They weren't checked against measurements. They leave out anharmonicity, expansion, the glass transition and the configurational entropy.", "heat_capacity_j_per_g_k": {"100 K": 0.188, "150 K": 0.273, "200 K": 0.338, "250 K": 0.388, "300 K": 0.426, "400 K": 0.478, "500 K": 0.509, "600 K": 0.529}, "vibrational_entropy_at_300_k_j_per_k_and_mole_of_atoms": 20.0, "zero_point_energy_mev_per_atom": 73.6}, "vibrations": {"method": "Our sums over the same harmonic r²SCAN+rVV10 modes and Allen–Feldman diffusivities of our DFT code, with the cells pooled. A participation ratio is 1 where all atoms share a mode's energy equally.", "known_error": "They weren't checked against measurements. In four cells of various glasses, VASP's wavenumbers agreed within about 5 cm⁻¹ (root mean square). So small a cell describes the lowest band poorly, and overstates a localised mode's participation ratio.", "columns": ["per cent of the modes", "their mean diffusivity in mm²/s", "per cent of the conductivity at 300 K", "their mean participation ratio at Γ", "per cent of the infrared intensity at Γ, by the Born charges of every cell"], "by_wavenumber_per_cm": {"0 to 100": [10.5, 0.487, 25.3, 0.23, 1.1], "100 to 200": [19.7, 0.342, 32.2, 0.33, 5.9], "200 to 300": [14.6, 0.244, 15.8, 0.37, 9.7], "300 to 400": [12.1, 0.189, 9.1, 0.3, 11.7], "400 to 500": [11.7, 0.189, 7.5, 0.28, 14.7], "500 to 600": [11.4, 0.198, 6.5, 0.25, 14.4], "600 to 700": [5.6, 0.127, 1.7, 0.13, 5.2], "700 to 800": [2.0, 0.043, 0.2, 0.05, 2.9], "800 to 900": [4.8, 0.077, 0.5, 0.09, 11.9], "900 to 1000": [5.2, 0.157, 0.9, 0.11, 15.6], "1000 to 1100": [2.1, 0.145, 0.3, 0.07, 6.0], "1100 to 1200": [0.3, 0.061, 0.0, 0.02, 0.9]}}, "dielectric_response": {"method": "Perturbation theory in r²SCAN+rVV10 by our DFT code, on a shifted 2×2×2 mesh, with the ions' part from the harmonic modes at Γ. One soft mode can dominate that part in a cell, so these are medians over every cell.", "known_error": "These weren't themselves checked against measurements. In 356 oxide cells both constants were a median 2% above those of a method in VASP, whose static constant erred by about 25% against measured oxides. That one was 1.6 to 1.8 times too high for five of nine films with much La or Zr, and only 0.4 to 0.6 of the four highest measured constants, those of Nb₂O₅, SrTa₂O₆, LaLuO₃ and a bismuth borate.", "electronic_dielectric_constant": 3.62, "static_dielectric_constant": 12.6, "mean_born_charges_e": {"Hf": 4.75, "In": 3.23, "O": -2.02, "Si": 3.29, "Zn": 2.17}}, "run_times": ["r²SCAN+rVV10 relaxation, perturbation theory with a field and Allen–Feldman sums in our DFT code, 6 runs (96 to 98 atoms): 510 to 622 s each on 16 vCPUs (AMD EPYC)."]}